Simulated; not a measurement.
{"formula": "PtZnSn", "space_group": "F-43m", "property": "band gap", "method": {"name": "HSE06, without phonons or spin–orbit coupling", "program": "dft", "known_error": "In our tests HSE06 closed several narrow gaps, of up to 0.3 eV, and an optical one of 0.75 eV. A zero can also be false where the real crystal has a lower symmetry."}, "values": {"band_gap_eV": 0.0, "band_gap_with_spin_orbit_eV": null}, "structure": {"cell": {"a": 6.164}, "sites": [["Pt", "4a", 0, 0, 0], ["Zn", "4c", 0.25, 0.25, 0.25], ["Sn", "4d", 0.75, 0.75, 0.75]], "relaxed_in": "r²SCAN", "starting_structure": "a calculated one from the Open Quantum Materials Database"}, "ground_state": {"method": "r²SCAN", "program": "dft", "energy_above_hull_meV_per_atom": 8, "band_gap_eV": 0.0, "band_gap_with_spin_orbit_eV": 0.0, "magnetic_order": "none"}, "notes_on_the_results": {"notes": ["HSE06 with spin–orbit coupling wasn't run, since so plain a metal would have no gap with it either."]}, "run_times": {"this_property": ["HSE06 single point with band energies (3 atoms, 6×6×6 k-mesh, bands at 2 k-points): 9 s on 16 vCPUs (AMD EPYC)."]}}